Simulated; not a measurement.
{"formula": "Rb3YCl6", "space_group": "C2/c", "property": "electric field gradients and quadrupole couplings", "method": {"name": "r²SCAN+rVV10", "program": "dft", "known_error": "In our tests on 74 crystals, 83 quadrupole couplings of various elements lay typically 10% from the measured ones, and within 25% four times in five, though small ones can be far off."}, "notes": ["The gradients are for atoms at rest. Vzz is the tensor's principal value of largest size. A coupling is the size of eQVzz/h, for the isotope's tabulated quadrupole moment Q (Stone, IAEA, INDC(NDS)-0833, 2021). A site's number counts its element's sites in the structure's order.", "The remaining notes are on the crystal's structure and ground state.", "The gap of a halide in r²SCAN+rVV10 is typically 25 to 35% too narrow, by our tests."], "caution": "Some of these results are doubtful; see the notes after them.", "structure": {"cell": {"a": 25.688, "b": 7.802, "c": 12.539, "beta": 99.15}, "sites": [["Rb", "8f", 0.0494, 0.2198, 0.9264], ["Rb", "8f", 0.1554, 0.1833, 0.6451], ["Rb", "8f", 0.1608, 0.3204, 0.2991], ["Y", "4c", 0.25, 0.25, 0], ["Y", "4e", 0, 0.2969, 0.25], ["Cl", "8f", 0.0567, 0.271, 0.4409], ["Cl", "8f", 0.0607, 0.0616, 0.1802], ["Cl", "8f", 0.0608, 0.4503, 0.7031], ["Cl", "8f", 0.1724, 0.0412, 0.9199], ["Cl", "8f", 0.1737, 0.4583, 0.0324], ["Cl", "8f", 0.2497, 0.112, 0.1927]], "relaxed_in": "r²SCAN+rVV10", "starting_structure": "a calculated one from the Materials Project"}, "values": {"sites": {"Rb1": {"Vzz_1e21_V_per_m2": 2.5, "asymmetry": 0.21, "isotope": "87Rb", "quadrupole_coupling_size_MHz": 8.06, "highest_NQR_line_MHz": 4.06}, "Rb2": {"Vzz_1e21_V_per_m2": 2.26, "asymmetry": 0.13, "isotope": "87Rb", "quadrupole_coupling_size_MHz": 7.29, "highest_NQR_line_MHz": 3.65}, "Rb3": {"Vzz_1e21_V_per_m2": 2.12, "asymmetry": 0.05, "isotope": "87Rb", "quadrupole_coupling_size_MHz": 6.84, "highest_NQR_line_MHz": 3.42}, "Y1": {"Vzz_1e21_V_per_m2": -2.7, "asymmetry": 0.33}, "Y2": {"Vzz_1e21_V_per_m2": -2.77, "asymmetry": 0.75}, "Cl1": {"Vzz_1e21_V_per_m2": 2.64, "asymmetry": 0.38, "Vzz_axis": "at 14° to its shortest bond (to Y)", "isotope": "35Cl", "quadrupole_coupling_size_MHz": 5.21, "highest_NQR_line_MHz": 2.67}, "Cl2": {"Vzz_1e21_V_per_m2": 2.71, "asymmetry": 0.99, "isotope": "35Cl", "quadrupole_coupling_size_MHz": 5.36, "highest_NQR_line_MHz": 3.08}, "Cl3": {"Vzz_1e21_V_per_m2": 3.58, "asymmetry": 0.19, "Vzz_axis": "at 14° to its shortest bond (to Y)", "isotope": "35Cl", "quadrupole_coupling_size_MHz": 7.06, "highest_NQR_line_MHz": 3.55}, "Cl4": {"Vzz_1e21_V_per_m2": 2.58, "asymmetry": 0.67, "Vzz_axis": "towards a neighbouring Y", "isotope": "35Cl", "quadrupole_coupling_size_MHz": 5.09, "highest_NQR_line_MHz": 2.73}, "Cl5": {"Vzz_1e21_V_per_m2": 2.24, "asymmetry": 0.66, "Vzz_axis": "towards a neighbouring Y", "isotope": "35Cl", "quadrupole_coupling_size_MHz": 4.42, "highest_NQR_line_MHz": 2.37}, "Cl6": {"Vzz_1e21_V_per_m2": 2.24, "asymmetry": 0.23, "Vzz_axis": "towards a neighbouring Y", "isotope": "35Cl", "quadrupole_coupling_size_MHz": 4.43, "highest_NQR_line_MHz": 2.23}}}, "ground_state": {"method": "r²SCAN+rVV10", "program": "dft", "energy_above_hull_meV_per_atom": 0, "magnetic_order": "none"}, "notes_on_the_results": {"notes": ["By Löwdin's projections, Cl1's p orbital along the axis of Vzz holds 1.83 electrons, and the two across it 1.89 each on average; Cl2's p orbital along the axis of Vzz holds 1.83 electrons, and the two across it 1.91 each on average; Cl3's p orbital along the axis of Vzz holds 1.83 electrons, and the two across it 1.90 each on average. These counts move charge from anions to cations, so they compare only between sites with like neighbours, and to about 0.03 electron. In our tests an imbalance of under 0.2 electron followed the gradient poorly.", "Where the asymmetry is near 1, Vzz's sign and axis say little.", "The remaining notes are on the crystal's structure and ground state.", "Learned potentials relaxed some other structures of this formula and put them higher, and DFT didn't calculate them, so one may still be lower."]}, "run_times": {"this_property": ["r²SCAN+rVV10 single point with electric field gradients (40 atoms, 36 k-points): 30 s on 16 vCPUs (AMD EPYC).", "r²SCAN+rVV10 single point (40 atoms, 36 k-points): 44 s on 16 vCPUs (AMD EPYC).", "Together these used 20 vCPU-minutes."]}}